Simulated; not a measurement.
{"formula": "TmAl2", "space_group": "Fd-3m", "property": "orbital make-up of the electronic states", "method": {"name": "r²SCAN, with Löwdin's projections of the states", "program": "our DFT code", "known_error": "In our tests on 61 crystals, our DFT code and VASP agreed within 0.05 eV on a centre and 1 point on a share nine times in ten, but another choice of orbitals often changes a share by 10 to 60% of itself, and typically moves a centre by 0.1 eV, or by 0.3 for an early metal's d and 0.7 for a metal's p."}, "notes": ["Our DFT code projects the states on free atoms' orbitals, made orthogonal by Löwdin's method, and our own script averages over energy, so counts and shares are approximate.", "A shell's centre is the mean energy of the middle 80% of its filled states, over all its element's atoms, and its marks are the means around their 10% and 90% points. Its count includes its share of the bonds, so a formally empty shell has one too.", "Energies are from the Fermi level, and states are counted down to −17 eV. A shell may have gaps between its marks, so its centre is a mean and needn't be a level. Weight in a distant band can pull a mark far out, and the centre too.", "Densities of states are of both spins, and are converged to about 5%, except beside narrow peaks and in dips. Those at the Fermi level are averaged over about 0.1 eV, so beside a steep edge they take in its tail.", "The rest of the states lies in shells that aren't named, such as most elements' outer s, or in no orbital, as between the atoms. Most metals' empty p shells aren't projected on, so their neighbours' counts and shares take in part of that weight.", "The d shell of Tm is wide enough to take in part of the neighbours' states, so its weight in the filled states and at the Fermi level can be too high.", "The remaining notes are on the crystal's structure and ground state.", "Tm is calculated as trivalent, with its 4f electrons held in the core, so their moment and levels are left out. Its PAW file is pslibrary's, regenerated with an added f projector that was set by agreement with VASP."], "caution": "The crystal's structure or ground state is in some doubt; see the notes after the results.", "structure": {"origin_choice": 2, "cell": {"a": 7.756}, "sites": [["Tm", "8a", 0.125, 0.125, 0.125], ["Al", "16d", 0.5, 0.5, 0.5]], "relaxed_in": "r²SCAN", "starting_structure": "a calculated one from the Materials Project"}, "values": {"filled_shells": {"Tm 5d": {"electrons_per_atom": 2.2, "centre_eV": -1.94, "lower_mark_eV": -5.5, "upper_mark_eV": -0.2}, "Al 3p": {"electrons_per_atom": 2.3, "centre_eV": -3.24, "lower_mark_eV": -7.3, "upper_mark_eV": -0.7}}, "states_at_the_fermi_level_per_eV_per_atom": 0.61, "mean_states_per_eV_per_atom_in_ranges_from_the_fermi_level": {"−1.5 to 0 eV": 0.51, "−0.3 to 0 eV": 0.66, "0 to 0.3 eV": 0.4, "0 to 1.5 eV": 0.41}, "shares_at_the_fermi_level_percent": {"Tm 5d": 55, "Al 3p": 35, "the rest": 10}, "states_at_the_fermi_level_per_eV_per_atom_of_its_element": {"Tm 5d": 1.01, "Al 3p": 0.32}}, "ground_state": {"method": "r²SCAN", "program": "our DFT code", "energy_above_hull_meV_per_atom": 0, "magnetic_order_without_4f_moments": "none"}, "notes_on_the_results": {"notes": ["Within 1.5 eV of the Fermi level the density of states, per eV and atom and averaged over about 0.1 eV, is highest (0.82) at the upper end of that range. Within 1.5 eV of the Fermi level it is lowest (0.21) at +0.60 eV.", "The remaining notes are on the crystal's structure and ground state.", "Learned potentials relaxed some other structures of this formula and put them higher, and DFT didn't calculate them, so one may still be lower."]}, "run_times": {"this_property": ["Our DFT code, r²SCAN single point with density of states (6 atoms, 8×8×8 k-mesh, 15×15×15 k-mesh for the density of states): 12 s on 4 vCPUs (AMD EPYC)."]}}